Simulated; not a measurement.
{"series": "on AlN(10-10), with one NH₂ on each top Al and one H on each top N: AlMe₂Cl monomer loses one Me after another, the first as it arrives from the gas", "what_changes": "the number of ligands already lost", "about": "These values are gathered from the members' own records, and the series may have further members that aren't given here. A pair of members is compared in the methods that have both. The methods disagree on it if two put it in opposite orders, each by more than any stated margin, and it's otherwise too close to tell if one is within that margin. Signs are counted likewise. A percentage is null where the mean size is within the margin. Agreement between methods doesn't show that they're right.", "quantities": [{"quantity": "the barrier from the lowest earlier minimum on the surface to the saddle, in eV", "methods_and_checks": ["Plane-wave PAW DFT on slabs in the DFT code, with no zero-point terms. A learned potential proposed the structures, r²SCAN+rVV10 converged them, and any other method is a single point on those. This sort of step missed our check against measurements. Against 4 measured apparent activation energies, of silanes with silica's OH and of water with Al–CH₃, with zero-point terms added, r²SCAN+rVV10 was off by 0.27 eV on average (31% of their mean size), and too low in 2. On the same structures the error was 0.26 eV (30%) in HSE06-D3(BJ), 0.28 eV (33%) in rev-vdW-DF2, 0.48 eV (56%) in RPBE. Of 5 differences over 0.3 eV between those cases, r²SCAN+rVV10 had the right sign in 3, and was off by 0.45 eV (55%) on average. One reference was measured in supercritical CO₂, and one is our slope through two measured rates. No barrier of a metal precursor, or on a nitride, was checked. As a rough test of energies, one molecule's ligand exchanges in r²SCAN+rVV10 released this share of a whole cycle's measured heat, which includes the film's condensation: 72% for Al₂O₃. RPBE has no dispersion term, so can put a state that dispersion binds, as it does a large adsorbed molecule, far too high. The methods' agreement is therefore also counted without it."], "members": [{"member": "0", "r²SCAN+rVV10": 1.24, "HSE06-D3(BJ)": 1.32, "rev-vdW-DF2": 1.2, "RPBE": 1.12, "ωB97M-V": 1.44}, {"member": "1", "note": "Its own record lists a doubt. Its step draws two distant sites together, and its energies may be far lower at a closer pair.", "r²SCAN+rVV10": 1.63, "HSE06-D3(BJ)": 1.71, "rev-vdW-DF2": 1.59, "RPBE": 1.5, "ωB97M-V": 1.85}], "agreement": {"margin": 0.03, "all methods but RPBE": {"on_each_member's_sign": {"agree": 2, "disagree": 0}, "on_each_pair's_order": {"agree": 1, "disagree": 0}}, "all methods": {"on_each_member's_sign": {"agree": 2, "disagree": 0}, "on_each_pair's_order": {"agree": 1, "disagree": 0}}, "HSE06-D3(BJ) against r²SCAN+rVV10": {"on_each_member's_sign": {"agree": 2, "disagree": 0}, "on_each_pair's_order": {"agree": 1, "disagree": 0}, "mean_difference": 0.08, "mean_absolute_difference_as_percent_of_the_mean_size": 5.6, "mean_absolute_difference_in_changes_between_members_as_percent_of_their_mean_size": 0.0}, "rev-vdW-DF2 against r²SCAN+rVV10": {"on_each_member's_sign": {"agree": 2, "disagree": 0}, "on_each_pair's_order": {"agree": 1, "disagree": 0}, "mean_difference": -0.04, "mean_absolute_difference_as_percent_of_the_mean_size": 2.8, "mean_absolute_difference_in_changes_between_members_as_percent_of_their_mean_size": 0.0}, "ωB97M-V against r²SCAN+rVV10": {"on_each_member's_sign": {"agree": 2, "disagree": 0}, "on_each_pair's_order": {"agree": 1, "disagree": 0}, "mean_difference": 0.21, "mean_absolute_difference_as_percent_of_the_mean_size": 14.6, "mean_absolute_difference_in_changes_between_members_as_percent_of_their_mean_size": 5.1}, "RPBE against r²SCAN+rVV10": {"on_each_member's_sign": {"agree": 2, "disagree": 0}, "on_each_pair's_order": {"agree": 1, "disagree": 0}, "mean_difference": -0.125, "mean_absolute_difference_as_percent_of_the_mean_size": 8.7, "mean_absolute_difference_in_changes_between_members_as_percent_of_their_mean_size": 2.6}}}, {"quantity": "the largest rise on the whole way from the reactants to the products, any desorption included, in eV", "methods_and_checks": ["Plane-wave PAW DFT on slabs in the DFT code, with no zero-point terms. A learned potential proposed the structures, r²SCAN+rVV10 converged them, and any other method is a single point on those. This sort of step missed our check against measurements. Against 4 measured apparent activation energies, of silanes with silica's OH and of water with Al–CH₃, with zero-point terms added, r²SCAN+rVV10 was off by 0.27 eV on average (31% of their mean size), and too low in 2. On the same structures the error was 0.26 eV (30%) in HSE06-D3(BJ), 0.28 eV (33%) in rev-vdW-DF2, 0.48 eV (56%) in RPBE. Of 5 differences over 0.3 eV between those cases, r²SCAN+rVV10 had the right sign in 3, and was off by 0.45 eV (55%) on average. One reference was measured in supercritical CO₂, and one is our slope through two measured rates. No barrier of a metal precursor, or on a nitride, was checked. As a rough test of energies, one molecule's ligand exchanges in r²SCAN+rVV10 released this share of a whole cycle's measured heat, which includes the film's condensation: 72% for Al₂O₃. RPBE has no dispersion term, so can put a state that dispersion binds, as it does a large adsorbed molecule, far too high. The methods' agreement is therefore also counted without it."], "members": [{"member": "0", "r²SCAN+rVV10": 1.24, "HSE06-D3(BJ)": 1.32, "rev-vdW-DF2": 1.2, "RPBE": 1.12, "ωB97M-V": 1.44}, {"member": "1", "note": "Its own record lists a doubt. Its step draws two distant sites together, and its energies may be far lower at a closer pair.", "r²SCAN+rVV10": 1.63, "HSE06-D3(BJ)": 1.71, "rev-vdW-DF2": 1.59, "RPBE": 1.5, "ωB97M-V": 1.85}], "agreement": {"margin": 0.03, "all methods but RPBE": {"on_each_member's_sign": {"agree": 2, "disagree": 0}, "on_each_pair's_order": {"agree": 1, "disagree": 0}}, "all methods": {"on_each_member's_sign": {"agree": 2, "disagree": 0}, "on_each_pair's_order": {"agree": 1, "disagree": 0}}, "HSE06-D3(BJ) against r²SCAN+rVV10": {"on_each_member's_sign": {"agree": 2, "disagree": 0}, "on_each_pair's_order": {"agree": 1, "disagree": 0}, "mean_difference": 0.08, "mean_absolute_difference_as_percent_of_the_mean_size": 5.6, "mean_absolute_difference_in_changes_between_members_as_percent_of_their_mean_size": 0.0}, "rev-vdW-DF2 against r²SCAN+rVV10": {"on_each_member's_sign": {"agree": 2, "disagree": 0}, "on_each_pair's_order": {"agree": 1, "disagree": 0}, "mean_difference": -0.04, "mean_absolute_difference_as_percent_of_the_mean_size": 2.8, "mean_absolute_difference_in_changes_between_members_as_percent_of_their_mean_size": 0.0}, "ωB97M-V against r²SCAN+rVV10": {"on_each_member's_sign": {"agree": 2, "disagree": 0}, "on_each_pair's_order": {"agree": 1, "disagree": 0}, "mean_difference": 0.21, "mean_absolute_difference_as_percent_of_the_mean_size": 14.6, "mean_absolute_difference_in_changes_between_members_as_percent_of_their_mean_size": 5.1}, "RPBE against r²SCAN+rVV10": {"on_each_member's_sign": {"agree": 2, "disagree": 0}, "on_each_pair's_order": {"agree": 1, "disagree": 0}, "mean_difference": -0.125, "mean_absolute_difference_as_percent_of_the_mean_size": 8.7, "mean_absolute_difference_in_changes_between_members_as_percent_of_their_mean_size": 2.6}}}, {"quantity": "the reaction energy, in eV", "methods_and_checks": ["Plane-wave PAW DFT on slabs in the DFT code, with no zero-point terms. A learned potential proposed the structures, r²SCAN+rVV10 converged them, and any other method is a single point on those. This sort of step missed our check against measurements. Against 4 measured apparent activation energies, of silanes with silica's OH and of water with Al–CH₃, with zero-point terms added, r²SCAN+rVV10 was off by 0.27 eV on average (31% of their mean size), and too low in 2. On the same structures the error was 0.26 eV (30%) in HSE06-D3(BJ), 0.28 eV (33%) in rev-vdW-DF2, 0.48 eV (56%) in RPBE. Of 5 differences over 0.3 eV between those cases, r²SCAN+rVV10 had the right sign in 3, and was off by 0.45 eV (55%) on average. One reference was measured in supercritical CO₂, and one is our slope through two measured rates. No barrier of a metal precursor, or on a nitride, was checked. As a rough test of energies, one molecule's ligand exchanges in r²SCAN+rVV10 released this share of a whole cycle's measured heat, which includes the film's condensation: 72% for Al₂O₃. RPBE has no dispersion term, so can put a state that dispersion binds, as it does a large adsorbed molecule, far too high. The methods' agreement is therefore also counted without it."], "members": [{"member": "0", "note": "In RPBE another of its products lies lower.", "r²SCAN+rVV10": -2.87, "HSE06-D3(BJ)": -3.02, "rev-vdW-DF2": -2.61, "RPBE": -1.65, "ωB97M-V": -2.87}, {"member": "1", "note": "Its own record lists a doubt. Its step draws two distant sites together, and its energies may be far lower at a closer pair.", "r²SCAN+rVV10": 0.55, "HSE06-D3(BJ)": 0.6, "rev-vdW-DF2": 0.4, "RPBE": -0.22, "ωB97M-V": 0.6}], "agreement": {"margin": 0.03, "all methods but RPBE": {"on_each_member's_sign": {"agree": 2, "disagree": 0}, "on_each_pair's_order": {"agree": 1, "disagree": 0}}, "all methods": {"on_each_member's_sign": {"agree": 1, "disagree": 1}, "on_each_pair's_order": {"agree": 1, "disagree": 0}}, "HSE06-D3(BJ) against r²SCAN+rVV10": {"on_each_member's_sign": {"agree": 2, "disagree": 0}, "on_each_pair's_order": {"agree": 1, "disagree": 0}, "mean_difference": -0.05, "mean_absolute_difference_as_percent_of_the_mean_size": 5.8, "mean_absolute_difference_in_changes_between_members_as_percent_of_their_mean_size": 5.8}, "rev-vdW-DF2 against r²SCAN+rVV10": {"on_each_member's_sign": {"agree": 2, "disagree": 0}, "on_each_pair's_order": {"agree": 1, "disagree": 0}, "mean_difference": 0.055, "mean_absolute_difference_as_percent_of_the_mean_size": 12.0, "mean_absolute_difference_in_changes_between_members_as_percent_of_their_mean_size": 12.0}, "ωB97M-V against r²SCAN+rVV10": {"on_each_member's_sign": {"agree": 2, "disagree": 0}, "on_each_pair's_order": {"agree": 1, "disagree": 0}, "mean_difference": 0.025, "mean_absolute_difference_as_percent_of_the_mean_size": 1.5, "mean_absolute_difference_in_changes_between_members_as_percent_of_their_mean_size": 1.5}, "RPBE against r²SCAN+rVV10": {"on_each_member's_sign": {"agree": 1, "disagree": 1}, "on_each_pair's_order": {"agree": 1, "disagree": 0}, "mean_difference": 0.225, "mean_absolute_difference_as_percent_of_the_mean_size": 58.2, "mean_absolute_difference_in_changes_between_members_as_percent_of_their_mean_size": 58.2}}}]}